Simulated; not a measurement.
{"formula": "KLiHg2Cl6", "space_group": "R-3", "property": "refractive index and optical absorption", "method": {"name": "r²SCAN+rVV10 by independent particles, moved to HSE06's gap, without excitons, local fields, phonons or spin–orbit coupling", "program": "dft", "known_error": "In our tests on 54 crystals with direct gaps over 1.2 eV, it missed the refractive index measured below the gap by 3% on average, while Abbe numbers were about a quarter too high, and absorption near the edge was often only half the measured."}, "notes": ["If p, d or f levels of Hg form a band edge, spin–orbit coupling mixes them, which can brighten a weak or forbidden transition, though not one that parity forbids, and can shrink the spread between polarisations.", "The onsets share the error of HSE06's gap. In our tests on 150 semiconductors to which it gave 1 to 4 eV, HSE06 missed the measured gap by 0.3 eV on average, and was up to about 1 eV too narrow in ionic ones.", "The remaining notes are on the crystal's structure and ground state.", "The gap of a halide in r²SCAN+rVV10 is typically 25 to 35% too narrow, by our tests."], "caution": "The crystal's structure or ground state is in some doubt; see the notes after the results.", "structure": {"cell": {"a": 6.598, "c": 22.146}, "sites": [["K", "3a", 0, 0, 0], ["Li", "3b", 0, 0, 0.5], ["Hg", "6c", 0, 0, 0.1755], ["Cl", "18f", 0.0109, 0.3264, 0.5663]], "relaxed_in": "r²SCAN+rVV10", "starting_structure": "a calculated one from the Alexandria database"}, "values": {"refractive_index_at_long_wavelengths": 1.79, "electronic_permittivity": 3.2, "refractive_index_at_589_nm": 1.83, "refractive_index_at_589_nm_by_polarisation": {"across c": 1.85, "along c": 1.79}, "birefringence_at_long_wavelengths": 0.048, "birefringence_at_589_nm": 0.057, "abbe_number": 26, "onset_of_direct_absorption_at_1_per_μm_eV": 4.3, "onset_above_band_gap_eV": 0.41, "onset_of_direct_absorption_at_10_per_μm_eV": 4.77, "direct_absorption_at_589_nm_per_μm": 0, "efficiency_of_an_ideal_solar_cell_0.5_μm_thick_by_direct_absorption_percent": 0.0}, "ground_state": {"method": "r²SCAN+rVV10", "program": "dft", "energy_above_hull_meV_per_atom": 41, "magnetic_order": "none"}, "notes_on_the_results": {"notes": ["Every transition is moved up by 0.84 eV, which makes the least direct gap 3.89 eV, as in HSE06. That is also its band gap, to within 0.02 eV.", "The transition across r²SCAN+rVV10's least direct gap, at Γ, is forbidden or nearly so: its Kane energy 2|p|²/m is under 0.01 eV. The first transition at that point whose mean Kane energy is 1 eV or more lies 0.72 eV higher.", "Direct absorption that is under 1 per μm, but can still matter in a thick piece, begins at the least direct gap of 3.89 eV.", "Some polarisation reaches 1 per μm at 4.24 eV, and at 4.55 eV all of them do, a spread of 0.31 eV. By axis, it is first reached at 4.24 eV across c and 4.55 eV along c.", "Up to 11 eV, the mean ε₂, smoothed by 0.1 eV, has peaks of 6.2 at 6.0 eV and 2.6 at 7.1 eV.", "The remaining notes are on the crystal's structure and ground state.", "The crystal's relaxation moved far from the starting structure."]}, "run_times": {"this_property": ["HSE06 single point with band energies (10 atoms, 25 k-points, bands at 3 k-points): 18 s on 16 vCPUs (Intel Xeon).", "r²SCAN+rVV10 single point with independent-particle optics (10 atoms, 81 k-points, 97 bands, k·p interpolation between the k-points): 84 s on 4 vCPUs (Intel Xeon).", "r²SCAN+rVV10 single point with independent-particle optics (10 atoms, 81 k-points, 1 k-point for the optics, 22 empty bands): 59 s on 4 vCPUs (Intel Xeon).", "Together these used 14 vCPU-minutes."]}}